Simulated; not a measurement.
{"formula": "CeOs2", "space_group": "P6_3/mmc", "property": "electron–phonon coupling and superconductivity", "method": {"name": "Harmonic phonons and their coupling to the electrons by linear response in PBEsol, with spin–orbit coupling, and then the isotropic Eliashberg equations, with an assumed μ* of 0.13, the conventional value (arXiv:cond-mat/9604124), which we take at the phonons' root mean square energy", "program": "dft", "known_error": "In our tests on 11 heavy superconductors it gave 0.4 to 3.4 times the measured transition temperatures, and typically 0.8 times, but no crystal in those tests has f electrons among its bands."}, "notes": ["The mesh of phonons stands for a supercell 16 Å wide. The electrons' smearing of 0.4 eV, with which the phonons were calculated, can hide a weak charge-density wave. For the sums over the Fermi surface, the phonons and their coupling were interpolated onto a much denser mesh.", "Our own script gets the gap at 0 K, which is Δ and not 2Δ, from the isotropic transition by Mitrović's fit, the coherence length from that gap, and the penetration depth from λ and the plasma energy, as means over directions for a crystal without defects.", "It's in PBEsol since we don't run r²SCAN's linear response with spin–orbit coupling.", "The remaining notes are on the crystal's structure and ground state.", "r²SCAN leaves the 4f electron of trivalent Ce at the Fermi level, which can make an insulator a metal. A partly filled 4f shell has several states in r²SCAN, and a calculation can end in one that is up to 0.1 eV per atom above the lowest."], "caution": "Some of these results are doubtful; see the notes after them.", "structure": {"cell": {"a": 5.301, "c": 8.985}, "sites": [["Ce", "4f", "1/3", "2/3", 0.0704], ["Os", "2a", 0, 0, 0], ["Os", "6h", 0.8297, 0.6594, 0.25]], "relaxed_in": "r²SCAN", "starting_structure": "a calculated one from the Materials Project"}, "values": {"electron_phonon_coupling_lambda": 0.61, "lambda_by_the_element_that_moves": {"Ce": 0.21, "Os": 0.4}, "three_lowest_branches_share_of_lambda_percent": 25, "most_strongly_coupled_share_of_the_zone_that_gives_half_of_lambda_percent": 46, "superconducting_temperature_K": 1.6, "superconducting_temperature_at_other_mu_star_K": {"0.10": 2.3, "0.16": 0.99}, "superconducting_temperature_anisotropic_K": 1.5, "superconducting_temperature_by_mcmillans_formula_K": 1.8, "superconducting_temperature_by_allen_and_dynes_formula_K": 1.8, "superconducting_gap_meV": 0.24, "gap_spread_percent": 33, "london_penetration_depth_nm": 95, "coherence_length_nm": 110, "sommerfeld_coefficient_with_phonon_enhancement_mJ_per_K2_per_mol_of_formula_units": 13, "states_of_both_spins_at_fermi_level_per_eV_per_atom": 1.17, "plasma_energy_eV": 2.6, "root_mean_square_fermi_speed_1e6_m_per_s": 0.2, "coupling_weighted_logarithmic_mean_phonon_energy_meV": 9.1, "coupling_weighted_root_mean_square_phonon_energy_meV": 12, "lambda_times_mean_square_phonon_energy_meV2": 82, "phonon_energy_below_which_half_of_lambda_lies_meV": 9.9, "highest_phonon_energy_meV": 28}, "measured": ["Measured: Sommerfeld coefficient 7.33 mJ/(K²·mol of atoms) (MgZn2 type).", "Measured: superconducting temperature 1.1 K (C14 (hexagonal Laves, MgZn2 type), powder, midpoint of transition, ac magnetic susceptibility).", "Measured: superconducting temperature 1.1 K (C14, ac susceptibility)."], "ground_state": {"method": "r²SCAN", "program": "dft", "energy_above_hull_meV_per_atom": 0, "magnetic_order": "none"}, "notes_on_the_results": {"notes": ["A separate calculation in r²SCAN, without spin–orbit coupling, found an imaginary harmonic phonon, of 1.3i meV. That instability is slight enough to be an error of the meshes or the functional, but it makes these values less sure.", "The values aren't for the structure given, but for the one to which it relaxes again in PBEsol without spin–orbit coupling, where its volume is 2.2% smaller.", "The anisotropic transition temperature is from equations that let the gap vary over the Fermi surface, and follow the density of states away from the Fermi level. At a quarter of that temperature, the middle 90% of the states at the Fermi level have gaps of 0.19 to 0.26 meV, a spread of 33% of their mean.", "With an eighth of the points on the mesh for the Fermi surface, λ comes out within 1%, and the transition within 0.1 K. The full mesh's density of states is within 3% of the converged one. The phonons' own mesh wasn't refined. At q = (0.5, 0, 0) and q = (0.5, 0, 0.5) in the reciprocal axes of the cell that is given, where a distortion would double the primitive cell, the phonons are merely interpolated, so an instability there could be missed.", "Spin fluctuations are left out, and if they are strong here they would lower the transition, or remove it. PBEsol treats the f electrons of Ce as ordinary band electrons, which is wrong where they are nearly localised. Their repulsion, which is left out, makes them heavier, and can break pairs or bind them without phonons, so the real heat capacity and transition may be quite different."]}, "run_times": {"this_property": ["PBEsol single point, 2 runs (12 atoms): 7 s (75 k-points) and 22 s (600 k-points) on 4 vCPUs (Intel Xeon).", "PBEsol relaxation (12 atoms, 245 k-points, 6 steps): 23 s on 4 vCPUs (Intel Xeon).", "PBEsol+SOC DFPT electron–phonon coupling with its ground state, Boltzmann resistivity and Eliashberg equations (12 atoms, 144 k-points, 18-point q-mesh, 3,888-point fine k- and q-mesh): 77 min on 60 vCPUs (Intel Xeon).", "Together these used 77 vCPU-hours."]}}